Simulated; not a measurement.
{"formula": "Ba2CaWO6", "space_group": "I4/m", "property": "surface energy and band edges", "of": {"face": "(1 0 1)", "termination": "half a plane of Ca, with BaO at 1.20 Å beneath it as cut"}, "method": {"name": "r²SCAN on a slab, with HSE06 for the band edges that are marked so", "program": "dft", "known_error": "In our tests on ten faces, ionisation energies were on average 0.4 eV off in HSE06 and 0.8 in r²SCAN, and up to 1.1 and 1.7 too low (MgO), and seven faces' affinities 0.3 and 0.4 eV off on average, and up to 0.9 and 1.2; the surface energy is untested."}, "notes": ["The cut leaves half of one plane on each side, and a face that ends in a whole plane can have very different values.", "The cut breaks 19.6 Ba–O (2.82 to 3.15 Å) and 9.8 Ca–O (2.29 Å) bonds per nm², for the two new faces together.", "The slab is bare and stoichiometric. A learned potential (PET-OMat) chose its cut and starting positions, from which r²SCAN relaxed it, with its middle held. A reconstruction may have been missed.", "The values leave out spin–orbit coupling.", "The remaining notes are on the crystal's structure and ground state.", "In a wide-gap oxide of Ti, V, Nb, Ta, Mo or W, the gap in r²SCAN is typically 0 to 15% below the measured edge of absorption, by our tests."], "structure": {"cell": {"a": 5.928, "c": 8.44}, "sites": [["Ba", "4d", 0, 0.5, 0.25], ["Ca", "2a", 0, 0, 0], ["W", "2b", 0, 0, 0.5], ["O", "4e", 0, 0, 0.2716], ["O", "8h", 0.2442, 0.2998, 0]], "relaxed_in": "r²SCAN", "starting_structure": "a measured one from the Crystallography Open Database", "slab": {"atoms": 100, "thickness_A": 24.3, "surface_cell": {"a": 5.95, "b": 10.28, "gamma": 90.2}}}, "values": {"surface_energy_J_per_m2": 1.17, "ionisation_energy_eV": 3.49, "electron_affinity_eV": 0.15, "ionisation_energy_hse06_eV": 4.14, "electron_affinity_hse06_eV": -0.21, "tensile_surface_stress_averaged_over_directions_N_per_m": 0.4, "outer_atoms_move_out_from_slab_middle_A": {"Ca": -0.24}}, "ground_state": {"method": "r²SCAN", "program": "dft", "energy_above_hull_meV_per_atom": 0, "magnetic_order": "none"}, "notes_on_the_results": {"notes": ["The slab's lowest empty level lies 0.5 eV below the crystal's conduction band. It isn't counted as a state of the face, since it is bound by under 0.7 eV, if at all, and so probably spreads into the vacuum."]}, "run_times": {"this_property": ["The learned potential PET-OMat, first guess at the structure, which DFT may not use (10 atoms): 12 s on 4 vCPUs (AMD EPYC).", "The learned potential PET-OMat, screening and relaxations of candidate slabs, 4 runs (at most 128 atoms): from 67 s (1 face) to 11 min (12 faces) on 16 vCPUs (AMD EPYC), summing to 16 min.", "r²SCAN single point, 13 runs (cell with vacuum): from 19 s (50 atoms, 16 k-points) to 54 s (100 atoms, 8 k-points) on 16 vCPUs (AMD EPYC), summing to 6.3 min.", "r²SCAN single point, 9 runs: from 15 s (10 atoms, 96 k-points) to 67 s (30 atoms, 9 k-points, cell with vacuum) on 4 vCPUs (AMD EPYC), summing to 5.0 min.", "r²SCAN relaxation in a fixed cell, 10 runs (cell with vacuum): from 16 s (30 atoms, 9 k-points, 6 steps) to 73 s (100 atoms, 4 k-points, 8 steps) on 16 vCPUs (AMD EPYC), summing to 6.5 min.", "r²SCAN single point with band energies, 5 runs (cell with vacuum): from 37 s (50 atoms, 16 k-points, bands at 20 k-points) to 2.5 min (100 atoms, 8 k-points, bands at 22 k-points) on 16 vCPUs (AMD EPYC), summing to 8.6 min.", "r²SCAN single point with band energies (10 atoms, 4×4×4 k-mesh, bands at 1 k-point): 9 s on 4 vCPUs (AMD EPYC).", "HSE06 single point with band energies (10 atoms, 4×4×4 k-mesh, bands at 1 k-point): 8 s on 16 vCPUs (AMD EPYC).", "HSE06 single point, 5 runs (cell with vacuum): from 2.1 min (30 atoms, 9 k-points) to 92 min (60 atoms, 6 k-points) on 16 vCPUs (AMD EPYC), summing to 2.3 h.", "Together these used 47 vCPU-hours.", "These runs were for 5 cuts of its faces together."]}}